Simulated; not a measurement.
{"formula": "Cu3V2O8", "space_group": "P2_1/c", "property": "magnetic ground state among collinear orders", "method": {"name": "r²SCAN", "program": "dft", "known_error": "On insulators without a U in our tests, it told rightly whether a magnet has a net moment or is an antiferromagnet in 124 of 135, missed measured ordered moments by 0.4 μB on average, and gave an order to 9 of 22 that really have none."}, "notes": ["The moments are spins alone, and a site's is that within a sphere whose radius is about 0.4 of its atom's shortest bond.", "A label such as Cu1 counts that element's sites, in the structure's order."], "caution": "Some of these results are doubtful; see the notes after them.", "structure": {"cell": {"a": 6.225, "b": 7.925, "c": 6.446, "beta": 110.2}, "sites": [["Cu", "2a", 0, 0, 0], ["Cu", "4e", 0.263, 0.2434, 0.3946], ["V", "4e", 0.2543, 0.6168, 0.1466], ["O", "4e", 0.0242, 0.7374, 0.5475], ["O", "4e", 0.2313, 0.0104, 0.8595], ["O", "4e", 0.2481, 0.0046, 0.4323], ["O", "4e", 0.4939, 0.224, 0.2636]], "relaxed_in": "r²SCAN", "starting_structure": "a measured one from the Crystallography Open Database"}, "values": {"magnetic_order": "antiferromagnetic", "kind_of_order_is_decided_in_this_method": true, "net_moment_μB_per_formula_unit": 0.0, "site_moments_μB": {"Cu1": [0.65, -0.65], "Cu2": [0.65, -0.65], "O1": [0.11, -0.11], "O2": [0.1, -0.1], "O3": [0.05, -0.05], "O4": [0.07, -0.07]}, "list_of_orders": [{"order": "the ground state's order (spins opposed in none of the Cu1–Cu2 pairs at 2.84 Å, all at 3.16 Å, none of the Cu2–Cu2 pairs at 4.76 Å and all of the Cu1–Cu1 pairs at 5.11 Å)", "energy_meV_per_magnetic_atom": -13.5}, {"order": "spins opposed in none of the Cu1–Cu2 pairs at 2.84 Å, all at 3.16 Å, all of the Cu2–Cu2 pairs at 4.76 Å and all of the Cu1–Cu1 pairs at 5.11 Å", "energy_meV_per_magnetic_atom": -13.4}, {"order": "spins opposed in half of the Cu1–Cu2 pairs at 2.84 Å, half at 3.16 Å, all of the Cu2–Cu2 pairs at 4.76 Å and none of the Cu1–Cu1 pairs at 5.11 Å", "energy_meV_per_magnetic_atom": -9.9}, {"order": "spins opposed in all of the Cu1–Cu2 pairs at 2.84 Å, all at 3.16 Å, none of the Cu2–Cu2 pairs at 4.76 Å and none of the Cu1–Cu1 pairs at 5.11 Å", "energy_meV_per_magnetic_atom": -2.4}, {"order": "parallel spins", "energy_meV_per_magnetic_atom": 0}]}, "ground_state": {"method": "r²SCAN", "program": "dft", "energy_above_hull_meV_per_atom": 1}, "notes_on_the_results": {"notes": ["By their coarse meshes of k-points, the list's energies can be several meV off.", "Spins are parallel out to 2.84 Å, and opposed in all of the Cu1–Cu2 pairs at 3.16 Å and in all of the Cu2–Cu2 pairs at 3.22 Å.", "This is the lowest state found from 19 collinear starts. The list's distances and energies, per Cu, are from rougher runs with fewer k-points, on the structure relaxed from parallel spins. With the two compared states relaxed and with the full k-points, this state lies 13.8 meV per Cu below parallel spins. The list leaves out further states, from −9.7 up.", "Without a U, the gap in r²SCAN of a compound with moments on an open d shell can be several times too narrow."]}}